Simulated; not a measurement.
{"formula": "Sn2GeF6", "space_group": "P-1", "property": "Seebeck coefficient against doping and temperature", "of": {"carriers": "holes"}, "method": {"name": "Boltzmann equation at a constant relaxation time, on HSE06's bands with spin–orbit coupling, as our own script fitted them to its levels and r²SCAN's", "program": "The DFT code and BoltzTraP2 26.3.1", "known_error": "In our only tests with gaps over 1 eV in r²SCAN, on three oxides and TiCoSb, whose gaps reach 2.2 eV, it fell short of all 14 measured coefficients, typically by a third."}, "notes": ["BoltzTraP2 interpolated the bands from 473 k-points that symmetry leaves distinct, and misses further points near the edges by about 1 meV.", "Each mass is that of one parabolic band with as many holes and the same conductivity or Seebeck coefficient.", "The values without an axis are for grains of all orientations side by side. In so low a symmetry the axes are the conductivity's principal ones, which are found anew at each doping and temperature.", "While one sign of carrier conducts, the coefficient depends on how the relaxation time changes with energy, and not on its length. The second set of values has scattering in proportion to the density of states, which in doped crystals missed measurements by more, nearly always falling short, and sometimes had the wrong sign.", "The highest power factor is sought among the dopings of 10¹⁷ to 10²¹ per cm³ that give the coefficient the carriers' own sign, and leave the Fermi level within 0.5 eV of the gap.", "Doping only moves the Fermi level in the static crystal's bands, which is crude at 10²¹ per cm³. Phonon drag and polarons are left out, and whether the crystal can be so doped or so heated isn't calculated.", "The remaining notes are on the crystal's structure and ground state.", "The gap of a halide in r²SCAN is typically 25 to 35% too narrow, by our tests."], "values": {"net_doping_per_cm3": [1e+18, 1e+19, 1e+20, 1e+21], "seebeck_coefficient_microvolt_per_K": {"300 K": [632, 434, 240, 70], "600 K": [702, 503, 306, 114], "900 K": [735, 536, 338, 140]}, "seebeck_coefficient_with_scattering_by_density_of_states_microvolt_per_K": {"300 K": [589, 392, 207, 62], "600 K": [680, 482, 286, 105], "900 K": [721, 522, 325, 133]}, "seebeck_coefficient_by_axis_microvolt_per_K": {"best conducting": {"300 K": [632, 434, 240, 68], "600 K": [699, 500, 302, 108], "900 K": [729, 530, 332, 133]}, "second": {"300 K": [635, 437, 242, 67], "600 K": [702, 504, 306, 114], "900 K": [736, 537, 339, 142]}, "third": {"300 K": [618, 420, 231, 94], "600 K": [718, 520, 325, 140], "900 K": [762, 564, 366, 170]}}, "conductivity_over_relaxation_time_1e18_per_ohm_m_s": {"300 K": [0.015, 0.15, 1.5, 13], "600 K": [0.014, 0.14, 1.4, 13], "900 K": [0.013, 0.13, 1.3, 12]}, "conductivity_over_relaxation_time_by_axis_1e18_per_ohm_m_s": {"best conducting": {"300 K": [0.025, 0.25, 2.5, 22], "600 K": [0.023, 0.23, 2.2, 20], "900 K": [0.02, 0.2, 2.0, 18]}, "second": {"300 K": [0.016, 0.16, 1.6, 14], "600 K": [0.015, 0.15, 1.5, 13], "900 K": [0.014, 0.14, 1.4, 13]}, "third": {"300 K": [0.0042, 0.042, 0.39, 3.8], "600 K": [0.0039, 0.039, 0.38, 4.0], "900 K": [0.0039, 0.039, 0.39, 4.0]}}, "fermi_level_below_the_valence_band_top_eV": {"300 K": [-0.13, -0.07, 0.0, 0.11], "600 K": [-0.31, -0.19, -0.06, 0.1], "900 K": [-0.5, -0.32, -0.14, 0.08]}, "conductivity_mass_in_electron_masses": {"300 K": [1.8, 1.8, 1.9, 2.1], "600 K": [2.0, 2.0, 2.1, 2.2], "900 K": [2.2, 2.2, 2.2, 2.4]}, "seebeck_mass_in_electron_masses": {"300 K": [2.9, 2.9, 2.9, 2.4], "600 K": [2.5, 2.5, 2.5, 2.1], "900 K": [2.2, 2.2, 2.1, 1.9]}, "highest_power_factor_over_relaxation_time_1e10_W_per_m_K2_s": {"300 K": 10, "600 K": 19, "900 K": 25}, "doping_at_that_power_factor_per_cm3": {"300 K": 3e+20, "600 K": 5e+20, "900 K": 6e+20}, "seebeck_coefficient_at_that_power_factor_microvolt_per_K": {"300 K": 158, "600 K": 173, "900 K": 180}, "gap_of_these_bands_eV": 4.32}, "structure": {"cell": {"a": 6.992, "b": 7.176, "c": 7.226, "alpha": 86.64, "beta": 85.49, "gamma": 62.11}, "sites": [["Sn", "2i", 0.0809, 0.0355, 0.2592], ["Sn", "2i", 0.4148, 0.3654, 0.2692], ["Ge", "2i", 0.2606, 0.2751, 0.8008], ["F", "2i", 0.1266, 0.3499, 0.2736], ["F", "2i", 0.1751, 1.0119, 0.5245], ["F", "2i", 0.2286, 0.6901, 0.2856], ["F", "2i", 0.3252, 0.442, 0.9493], ["F", "2i", 0.3317, 0.3984, 0.5909], ["F", "2i", 0.4404, 0.9372, 0.1949]], "relaxed_in": "r²SCAN", "starting_structure": "a calculated one from the Alexandria database"}, "ground_state": {"method": "r²SCAN", "program": "dft", "energy_above_hull_meV_per_atom": 34, "magnetic_order": "none"}, "notes_on_the_results": {"notes": ["The bands are r²SCAN's, corrected by a fit to HSE06's own levels at 40 k-points. Near the edges the fit misses a point that is left out of it by about 2 meV, on average.", "The bands have a gap of 4.32 eV, against a gap of 3.72 eV in r²SCAN with spin–orbit coupling.", "Within 0.3 eV of their top, the valence bands have maxima at a point near k = (0.22, 0.22, −0.05) (2 valleys). Here k is in the reciprocal axes of the conventional cell. Valleys with a barrier of under 15 meV between them count as one."]}, "run_times": {"this_property": ["r²SCAN+SOC single point with band energies, 10 runs (18 atoms, 36 k-points): from 22 s (bands at 12 k-points) to 74 s (bands at 73 k-points) on 16 vCPUs, summing to 7.7 min.", "Gaussian-process model of a hybrid's correction to the bands, 3 runs: 2 s each on 4 vCPUs (Intel Xeon), summing to 6 s.", "HSE06+SOC single point with band energies, 4 runs (18 atoms, 18 k-points, light settings): from 52 s (bands at 6 k-points) to 5.0 min (bands at 9 k-points) on 32 vCPUs (Intel Xeon), summing to 9.7 min.", "BoltzTraP2, band interpolation and Boltzmann transport (18 atoms, 8 bands, 473 irreducible k-points): 7 s on 4 vCPUs (Intel Xeon).", "BoltzTraP2, band interpolation and search for valleys (18 atoms, 8 bands, 473 irreducible k-points): 4 s on 4 vCPUs (Intel Xeon).", "Together these used 7.2 vCPU-hours."]}}